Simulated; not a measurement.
{"material": "amorphous Y₇₆Al₁₆Si₈ oxide", "family": "amorphous high-κ oxides", "design": {"base": "Y", "second": "Al", "second_percent": 16, "third": "Si", "third_percent": 8, "fourth": null, "fourth_percent": 0, "nitrogen": 0}, "nominal_atomic_percent": {"Al": 6.3, "O": 60.63, "Si": 3.15, "Y": 29.92}, "method": "The learned potential PET-MAD-S 1.6 cooled 6 melts of about 100 atoms (starting temperature 3500 to 4300 K) at 76 to 95 K/ps, with its pressure corrected to DFT's, to 45% of their starting temperature, and then to 300 K in a few ps. r²SCAN+rVV10 then relaxed each glass's atoms and volume at 0 K. Springs kept the hot anions from pairing. So fast a quench leaves more disorder than a real glass has, and the composition may really crystallise or unmix. VASP then calculated the cells in r²SCAN+rVV10 at one k-point, without spin. A cell counts as relaxed if no force is over 0.15 eV/Å. A learned potential proposes how the ions follow a strain or a field, and directions in which it slides are pinned. That can leave one cell's modulus a fifth too high. The moduli are Voigt's averages, an upper bound. Neighbours are counted within 1.32 times the cation's usual distance to its three nearest anions, and their means are over the cations. The mean bond length averages each kind of bond's median. The formation energy is from the elements' crystals and molecules, whose runs had their own cutoff and k-meshes, with no correction. The electrons' responses are plain r²SCAN's. The spectrum is of independent electrons on a finer mesh, with the empty bands raised by HSE06's shift. Tauc's line is fitted where α is 30,000 to 200,000 per cm, and no gap is given where it ends well below the cells' lowest transitions. The index is at 633 nm, from ε∞ in a finite field, with that spectrum's dispersion.", "check_against_measurements": {"summary": "Against measurements on dense films and bulk glasses of oxides and oxynitrides, this method's mean error, and its root-mean-square error in a change, were: density 1% low and 5% (45 cases); Young's modulus 18% low and 21% (29 cases); index 1% high and 3% (34 cases); dielectric constant κ 3% low and 37% (76 cases); Tauc gap 13% low and 23% (31 cases, and 1 with no value). Over amorphous materials of all sorts, they were 1% high and 2% for 50 bond lengths, and 1% high and 13% for 53 coordination numbers. No formation energy or thermal conductivity was compared.", "properties": {"density": {"bar": "met", "least_change_taken_as_resolved": "12%"}, "Young's modulus": {"bar": "missed, with an error in a change of 21% (23% among films), against a bar of 11% and 64% for predicting no change", "least_change_taken_as_resolved": "26%"}, "refractive index": {"bar": "missed, with an error in a change of 4.1% among films, against a bar of 3.5% and 19% for predicting no change", "least_change_taken_as_resolved": "7%"}, "dielectric constant κ": {"bar": "missed, with an error in a change of 37% (45% among films), against a bar of 15% and 90% for predicting no change", "least_change_taken_as_resolved": "57%"}, "Tauc gap": {"bar": "missed, with an error in a change of 23%, against a bar of 9% and 39% for predicting no change", "least_change_taken_as_resolved": "26%"}, "mean bond length": {"bar": "missed, with an error in a change of 2.7% among films, against a bar of 2% and 22% for predicting no change", "least_change_taken_as_resolved": "4%"}, "mean coordination number": {"bar": "missed, with an error in a change of 13% (15% among films), against a bar of 10% and 69% for predicting no change", "least_change_taken_as_resolved": "17%"}}}, "density_g_per_cm3": {"mean": 4.702, "standard_error": 0.047, "cells": 6}, "youngs_modulus_gpa": {"mean": 107.439, "standard_error": 2.5, "cells": 6}, "refractive_index": {"mean": 1.902, "standard_error": 0.009, "cells": 4}, "static_dielectric_constant": {"mean": 15.322, "standard_error": 0.554, "cells": 4}, "tauc_gap_ev": {"mean": 5.42, "standard_error": 0.077, "cells": 4}, "mean_coordination": {"mean": 5.796, "standard_error": 0.052, "cells": 6}, "mean_bond_length_angstrom": {"mean": 2.202, "standard_error": 0.005, "cells": 6}, "formation_energy_ev_per_atom": {"mean": -3.678, "standard_error": 0.003, "cells": 6}, "reuss_lower_bound_on_youngs_modulus_gpa": 98.077, "neighbours": {"Al": {"O": {"number": 4.162, "median_distance_angstrom": 1.769}}, "O": {"Al": {"number": 0.425, "median_distance_angstrom": 1.769}, "Si": {"number": 0.21, "median_distance_angstrom": 1.632}, "Y": {"number": 3.127, "median_distance_angstrom": 2.299}}, "Si": {"O": {"number": 4.0, "median_distance_angstrom": 1.632}}, "Y": {"O": {"number": 6.324, "median_distance_angstrom": 2.299}}}, "spectrum": {"note": "Near and below the gap it includes the defect states that so fast a quench leaves.", "photon_energy_ev": [4.4, 4.9, 5.4, 5.9, 6.4, 6.9, 7.4, 7.9, 8.4], "epsilon_2": [0.0, 0.003, 0.049, 0.207, 0.593, 1.321, 2.281, 3.198, 3.993]}, "notes_on_the_results": {"remarks": ["HSE06's highest filled and lowest empty levels at Γ, which may be a defect's, lie 4.86, 5.41, 4.79, 4.99 eV apart in the cells. It puts the six levels on each side of the gap 1.09 eV further apart, on average, than r²SCAN does.", "Tauc's line is fitted to the cells' mean r²SCAN spectrum of independent electrons, raised by that much, where α is 30,000 to 200,000 cm⁻¹. α first reaches 10,000 cm⁻¹ at 5.55 eV and 100,000 cm⁻¹ at 6.50 eV.", "The cells' own indices are 1.885, 1.900, 1.895, 1.929, and those cells' mean density is 4.661 g/cm³."]}, "run_times": ["melt and quench on the learned potential PET-MAD-S 1.6 (with VASP's single points, to correct its pressure), 6 runs (99 to 102 atoms): 6,520 to 7,647 s each on 4 vCPUs (AMD EPYC).", "r²SCAN+rVV10 relaxation in VASP, 6 runs (99 to 102 atoms): 320 to 2,005 s each on 16 vCPUs (AMD EPYC).", "r²SCAN response to a field in VASP, 4 runs (99 atoms): 2,064 to 2,628 s each on 16 vCPUs (AMD EPYC).", "r²SCAN+rVV10 force constants in VASP, 4 runs (99 atoms): 534 to 744 s each on 16 vCPUs (AMD EPYC).", "r²SCAN+rVV10 elastic constants in VASP, 6 runs (99 to 102 atoms): 775 to 1,832 s each on 16 vCPUs (AMD EPYC).", "HSE06 levels in VASP, 4 runs (99 atoms): 377 to 433 s each on 16 vCPUs (AMD EPYC).", "r²SCAN optical spectrum in VASP, 4 runs (99 atoms): 606 to 1,075 s each on 16 vCPUs (AMD EPYC, Intel Xeon)."]}